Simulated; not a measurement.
{"formula": "Sr2GeO4", "space_group": "Pna2_1", "property": "pair of antisites", "of": {"defect": "Ge and Sr on each other's sites", "charge": 0}, "method": {"name": "r²SCAN supercell, relaxed in a fixed cell", "program": "dft", "known_error": "It wasn't checked against measurement; in our tests larger cells changed it by up to 0.52 eV, and may change it by more where the two atoms aren't neighbours or leave their sites."}, "notes": ["Two nearby atoms of unlike elements, from among Ge and Sr, were exchanged in a supercell of 112 atoms that repeats every 11.5 Å, and all atoms were relaxed in the fixed cell.", "Only the neutral defect was calculated, though in a crystal with a gap a charged one may cost less.", "An element's sites are numbered in the order in which the structure lists them.", "The remaining notes are on the crystal's structure and ground state.", "The gap in r²SCAN is typically 20 to 30% too narrow, by our tests."], "values": {"energy_to_exchange_two_nearby_atoms_eV": 5.86}, "structure": {"cell": {"a": 14.306, "b": 5.877, "c": 9.936}, "sites": [["Sr", "4a", 0.0442, 0.2237, 0], ["Sr", "4a", 0.1209, 0.203, 0.3672], ["Sr", "4a", 0.1286, 0.728, 0.7721], ["Sr", "4a", 0.2035, 0.7088, 0.142], ["Ge", "4a", 0.0207, 0.2723, 0.6536], ["Ge", "4a", 0.2355, 0.7188, 0.486], ["O", "4a", 0.005, 0.0458, 0.7651], ["O", "4a", 0.0301, 0.4782, 0.2221], ["O", "4a", 0.0433, 0.7865, 0.0051], ["O", "4a", 0.1232, 0.82, 0.5186], ["O", "4a", 0.1364, 0.3313, 0.6134], ["O", "4a", 0.2025, 0.1444, 0.135], ["O", "4a", 0.2038, 0.4652, 0.9305], ["O", "4a", 0.2478, 0.5074, 0.3624]], "relaxed_in": "r²SCAN", "starting_structure": "a calculated one from the Materials Project"}, "ground_state": {"method": "r²SCAN", "program": "dft", "energy_above_hull_meV_per_atom": 0, "magnetic_order": "none"}, "notes_on_the_results": {"notes": ["The cheapest pair is Ge2–Sr4 (3.45 Å), whose exchange takes 5.86 eV.", "The mean distance to the atoms that were nearest to each site goes from 1.76 to 2.36 Å with Sr on Ge2's site (4 O) and from 2.56 to 2.08 Å with Ge on Sr4's site (5 O, which end at 1.71 to 3.24 Å). Those atoms are each site's nearest before the swap, and needn't be so afterwards. The distances that shorten by 0.4 Å or more, to under 3.6 Å, are 1 Ge–O from 2.57 to 1.71 Å, 1 Ge–O from 2.42 to 1.79 Å, 2 Ge–O from 2.55 to 1.83 Å, 1 O–Sr from 2.97 to 2.55 Å, 1 O–Sr from 3.15 to 2.67 Å, 1 Ge–Sr from 3.71 to 3.30 Å and 18 more, which may include new bonds. In all, 1 Ge and 5 O move by 0.7 to 1.1 Å.", "The crystal's gap in r²SCAN is 4.45 eV, and the swap leaves 10.0 electrons in it, about 0.5 eV above the valence band. Its empty levels lie down to about 0.3 eV under the conduction band, and further filled levels lie up to about 0.3 eV above the valence band.", "A learned potential (PET-OMat) gave DFT its first guesses, and found no other low minimum by pushing the atoms around this pair, leaving aside any in which it goes back. Also relaxed: Ge2–Sr2 (3.49 Å), 0.45 eV higher; Ge1–Sr3 (3.31 Å), 0.51 eV higher; Ge2–Sr2 (3.64 Å), 0.95 eV higher; Ge1–Sr3 (3.74 Å), 1.11 eV higher. Further pairs were relaxed only with that potential, which puts Ge1–Sr2 (3.21 Å), Ge2–Sr4 (3.38 Å), Ge2–Sr4 (3.49 Å) and 6 more higher, though it can misrank them."]}, "run_times": {"this_property": ["The learned potential PET-OMat, relaxations of a supercell with an antisite pair (112 atoms, 14 defect positions): 5.5 min on 16 vCPUs (AMD EPYC).", "r²SCAN relaxation in a fixed cell, 6 runs (112 atoms, 4 k-points): from 51 s (8 steps) to 72 s (12 steps) on 16 vCPUs (AMD EPYC), summing to 5.8 min.", "r²SCAN single point, 12 runs: from 23 s (56 atoms, 32 k-points) to 86 s (112 atoms, 16 k-points) on 16 vCPUs (AMD EPYC), summing to 9.8 min.", "r²SCAN single point (56 atoms, 8 k-points): 24 s on 4 vCPUs (AMD EPYC).", "Together these used 5.7 vCPU-hours.", "Its runs, timed or not, include those on the perfect crystal."]}}